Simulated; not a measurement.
{"formula": "BiSb7Te12", "space_group": "C2/m", "property": "point defect", "of": {"defect": "N on Te's site", "site": ["Te", "8j", 0.0341, 0.3754, 0.3547]}, "method": {"name": "r²SCAN+rVV10 supercell at one k-point, searched from several starting structures in PBEsol, corrected for its size, and set against HSE06's band edges", "program": "VASP 6.6.1, with our DFT code for the band edges and the permittivity, and pydefect 0.10.1 for the correction", "known_error": "Twenty-four acceptors' levels were 0.26 eV from measured ones on average, and mostly too deep; formation energies were 0.5 eV off for Schottky and Frenkel pairs, nearly all in halides, and a like calculation of neutral oxygen vacancies was 0.8 eV off."}, "notes": ["N₂ is taken as no richer than at 1000 K and 1 bar, and all else is at 0 K.", "Only the nearest neighbours are listed, so longer bonds may be left out.", "The remaining notes are on the crystal's structure and ground state.", "The ground state's band edges weren't searched for again with spin–orbit coupling, so its gap with that may be too wide. The ground state's two gaps alone don't show whether spin–orbit coupling has inverted the bands.", "Without spin–orbit coupling, the gap in r²SCAN+rVV10 of a compound of Pb, Bi or Po can be far wider than the real one, as it is in PbTe and Bi₂Te₃.", "With spin–orbit coupling a gap in r²SCAN+rVV10 is usually too narrow, unless the bands are inverted, so it needn't be nearer the real one than the gap without."], "values": {"host_band_gap_eV": 0.48, "stable_charges": [0, -1], "transition_levels": [{"charges": "0/-1", "above_valence_band_eV": 0.0, "below_conduction_band_eV": 0.48, "kind": "shallow acceptor"}], "formation_energy_with_fermi_level_at_valence_band_top_eV": {"0": 2.82, "-1": 2.82}, "formation_energy_with_fermi_level_in_mid_gap_eV": 2.58, "growth_for_these_energies": {"favours_the_defect": "most", "chemical_potentials_from_elements_at_0_K_eV": {"N": -1.03, "Te": -0.22}, "in_equilibrium_with": ["N₂ gas at 1000 K and 1 bar", "elemental Sb", "solid BiSb₃Te₆ from the Materials Project"]}}, "structure": {"cell": {"a": 14.898, "b": 17.192, "c": 11.474, "beta": 115.62}, "sites": [["Bi", "4i", 0.1035, 0, 0.8066], ["Sb", "4i", 0.3949, 0, 0.1879], ["Sb", "8j", 0.1004, 0.2498, 0.8055], ["Sb", "8j", 0.146, 0.375, 0.1919], ["Sb", "8j", 0.1477, 0.1257, 0.1908], ["Te", "2a", 0, 0, 0], ["Te", "2b", 0, 0.5, 0], ["Te", "4g", 0, 0.2499, 0], ["Te", "4i", 0.2198, 0, 0.6411], ["Te", "4i", 0.2852, 0, 0.3531], ["Te", "8j", 0.0341, 0.3754, 0.3547], ["Te", "8j", 0.0393, 0.1284, 0.3591], ["Te", "8j", 0.215, 0.2503, 0.6455], ["Te", "8j", 0.2491, 0.3741, -0.0004]], "relaxed_in": "r²SCAN+rVV10", "starting_structure": "an ordered model of a disordered alloy, made by putting other elements into a structure from the Materials Project or the Crystallography Open Database and relaxing it with the learned potential PET-OMat"}, "ground_state": {"method": "r²SCAN+rVV10", "program": "our DFT code", "energy_above_hull_meV_per_atom": 0, "magnetic_order": "none"}, "notes_on_the_results": {"notes": ["Charges from +1 to −1 were calculated, in a supercell of 80 atoms whose images lie 13.7 Å apart. There, at one mean-value k-point, away from Γ, VASP relaxed ten defect structures with PBEsol, and then, with r²SCAN+rVV10, the best at each charge that the defect held. A relaxation stops, often at its first step in the second functional, once it is predicted to gain under 4 meV more in the first or 8 meV in the second, and that gain is counted. One that runs out of steps may have up to 50 meV left. The size correction (after Kumagai and Oba) uses a static permittivity of 24 to over 200 by axis, from our DFT code's perturbation theory with r²SCAN. That functional gives this crystal a direct gap of only 0.34 eV, so the permittivity is a rough one, from a coarse k-mesh that avoids the points of high symmetry. Of three sites it is on the one that is lowest at a charge of −1, by 0.08 and 0.33 eV in PBEsol. Its other charges were started only there, and on another site its levels may differ. Of the nine sites that Te has, only three were calculated.", "Aligned by the mean electrostatic potential, HSE06's valence-band top lies 0.12 eV below r²SCAN+rVV10's, and its conduction-band bottom 0.05 eV above r²SCAN+rVV10's, whose gap is 0.31 eV with the supercell's settings. These values leave out spin–orbit coupling, which narrows the ground state's gap by 0.14 eV. Unless it is said below, a deep level stays put while those edges move, so its depth changes by that edge's shift.", "The level (0/−1) is shallow: no deeper state of its hole was found by a search that began in PBEsol, and a hydrogen-like model with a calculated band mass of 0.14 free-electron masses binds it by under 0.01 eV.", "At a charge of −1, it has 3 Sb at 2.14 Å, where Te had 3 Sb at 2.98 to 3.02 Å, and lies 1.0 Å off the site."]}, "run_times": {"this_property": ["Our DFT code, r²SCAN single point (40 atoms, 8 k-points): 31 s on 4 vCPUs (Intel Xeon).", "Our DFT code, r²SCAN single point (40 atoms, 36 k-points): 30 s on 16 vCPUs (AMD EPYC).", "Our DFT code, r²SCAN single point with band energies, 4 runs (40 atoms, 3×3×3 k-mesh): from 37 s (bands at 30 k-points) to 77 s (bands at 59 k-points) on 16 vCPUs (AMD EPYC), summing to 3.2 min.", "Our DFT code, r²SCAN single point with band energies (40 atoms, 18 k-points, bands at 4 k-points): 75 s on 4 vCPUs (Intel Xeon 6975P-C).", "Our DFT code, HSE06 single point with band energies (40 atoms, 4 k-points, bands at 5 k-points): 10 min on 32 vCPUs (AMD EPYC).", "Our DFT code, r²SCAN DFPT permittivity and Born charges with their ground state (40 atoms, 9 k-points): 3.4 min on one H100 GPU.", "Our DFT code, r²SCAN DFPT Γ-point phonons with their ground state (40 atoms, 9 k-points): 11 s on one H100 GPU.", "pydefect, finite-size charge corrections, 9 runs: 2 to 4 s each on 4 vCPUs (AMD EPYC), summing to 27 s.", "Its runs, timed or not, include those on the perfect crystal, and any on an element, but not those behind its hull of competing phases."]}}